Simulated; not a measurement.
{"formula": "Rb2Cr2SnSe6", "space_group": "C2/m", "property": "band gap", "method": {"name": "HSE06, without phonons or spin–orbit coupling, but for the values that name the coupling", "program": "dft", "known_error": "In our tests on 44 magnetic insulators of 3d metals, HSE06 missed the measured gap, mostly an edge of absorption, by 0.7 eV on average, and was usually too wide."}, "notes": ["Whether the gap is direct is judged in the zone of the magnetic cell, which is twice as large as the crystal's primitive cell and folds its bands.", "HSE06 can open a false gap in a magnetic chalcogenide, pnictide or intermetallic compound of V, Cr, Fe, Co or Ni that is really a metal, or make a real gap far too wide: in one of our tests three times the measured one.", "That is with the moments along c, and is only an estimate, since a magnet's band edges may be other states in the two methods.", "The remaining notes are on the crystal's structure and ground state.", "r²SCAN+rVV10 can choose the wrong magnetic order, or give one to a crystal that really has none."], "caution": "The crystal's structure or ground state is in some doubt; see the notes after the results.", "values": {"band_gap_eV": 1.74, "gap_type": "indirect", "least_direct_gap_eV": 1.94, "band_gap_with_spin_orbit_eV": 1.61}, "structure": {"cell": {"a": 6.55, "b": 11.389, "c": 8.28, "beta": 104.57}, "sites": [["Rb", "4g", 0, 0.1631, 0], ["Cr", "4h", 0, 0.3325, 0.5], ["Sn", "2c", 0, 0, 0.5], ["Se", "4i", 0.2937, 0, 0.3215], ["Se", "8j", 0.2322, 0.1741, 0.6767]], "relaxed_in": "r²SCAN+rVV10", "starting_structure": "a calculated one from the Alexandria database"}, "ground_state": {"method": "r²SCAN+rVV10", "program": "dft", "energy_above_hull_meV_per_atom": 8, "band_gap_eV": 1.36, "band_gap_with_spin_orbit_eV": 1.23, "magnetic_order": "antiferromagnetic"}, "notes_on_the_results": {"notes": ["The gap with spin–orbit coupling is HSE06's, less the 0.13 eV that the coupling takes from the gap in r²SCAN+rVV10 on this structure.", "The remaining notes are on the crystal's structure and ground state.", "The ground state's band edges weren't searched for again with spin–orbit coupling, so its gap with that may be too wide."]}, "run_times": {"this_property": ["HSE06 single point with band energies (22 atoms, 18 k-points, bands at 5 k-points, spin-polarised): 67 s on 32 vCPUs (Intel Xeon).", "PBEsol+U single point (22 atoms, 9 k-points, spin-polarised): 38 s on 4 vCPUs (Intel Xeon).", "HSE06 single point (22 atoms, 18 k-points, spin-polarised): 59 s on 32 vCPUs (Intel Xeon).", "Together these used 70 vCPU-minutes."]}}